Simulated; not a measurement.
{"formula": "KCr2ThO8", "space_group": "C2", "property": "magnetic ground state among collinear orders", "method": {"name": "r²SCAN+U (U = 1 eV on Cr)", "program": "dft", "known_error": "On oxides and halides with a U in our tests, it told rightly whether a magnet has a net moment or is an antiferromagnet in 158 of 184, missed measured ordered moments by 0.3 μB on average, and gave an order to 10 of 11 that really have none. Its competing phases and elements may have used any of our builds. Put on one zero, their energies agreed within 0.13 meV per atom in nine of ten, but about one magnetic run in fifty ended in another state."}, "notes": ["The moments are spins alone, and a site's is that within a sphere whose radius is about 0.4 of its atom's shortest bond.", "A label such as O3 counts that element's sites, in the structure's order.", "The values with spin–orbit coupling rest on a further run, with no atom moved and the spins started along c. All the others leave it out.", "The polarisation is averaged over about 0.1 eV."], "caution": "Some of these results are doubtful; see the notes after them.", "values": {"magnetic_order": "ferromagnetic", "kind_of_order_is_decided_in_this_method": false, "net_moment_μB_per_formula_unit": 1.0, "magnetisation_T": 0.053, "site_moments_μB": {"Cr": 0.42, "O3": -0.04}, "spin_polarisation_at_fermi_level_percent": 100, "whole_band_gap_of_the_insulating_spin_eV": 3.35, "with_spin_orbit": {"sizes_of_spin_moments_μB": {"Cr": 0.42}, "net_spin_moment_μB_per_formula_unit": 1.0}, "without_it_on_the_same_k_points": {"sizes_of_spin_moments_μB": {"Cr": 0.42}, "net_spin_moment_μB_per_formula_unit": 1.0}, "list_of_orders": [{"order": "parallel spins", "energy_meV_per_magnetic_atom": 0}, {"order": "spins opposed in all of the Cr–Cr pairs at 4.81 Å, all at 4.84 Å and none at 5.28 Å", "energy_meV_per_magnetic_atom": 1.5}, {"order": "spins opposed in none of the Cr–Cr pairs at 4.81 Å, none at 4.84 Å and all at 5.28 Å", "energy_meV_per_magnetic_atom": 4.1}, {"order": "spins opposed in all of the Cr–Cr pairs at 4.81 Å, all at 4.84 Å and all at 5.28 Å", "energy_meV_per_magnetic_atom": 5.4}]}, "structure": {"cell": {"a": 10.03, "b": 5.813, "c": 7.578, "beta": 90.08}, "sites": [["K", "2a", 0, 0, 0], ["Cr", "4c", 0.1657, 0.5275, 0.2294], ["Th", "2b", 0, 0.0281, 0.5], ["O", "4c", 0.0868, 0.2885, 0.2989], ["O", "4c", 0.0869, 0.7614, 0.3137], ["O", "4c", 0.1689, 0.5519, 0.02], ["O", "4c", 0.1764, 0.0263, 0.6904]], "relaxed_in": "r²SCAN+U (U = 1 eV on Cr)", "starting_structure": "a calculated one from the Alexandria database"}, "ground_state": {"method": "r²SCAN+U", "program": "dft", "energy_above_hull_meV_per_atom": 107}, "notes_on_the_results": {"notes": ["By their coarse meshes of k-points, the list's energies can be several meV off.", "The crystal's relaxation began in space group P-3m1 with 12 atoms in the primitive cell, and didn't keep that symmetry.", "One compound that might be among its lowest competing phases, K₂Cr₇Th₃O₃₈ (space group Ama2, with 100 atoms in its primitive cell), went uncalculated, so the energy above the hull may be too low.", "The magnetic order is undecided, since the lowest states are too close to rank with confidence. One of them has opposed spins and no net moment, and the values are for another.", "This is the lowest state found from 16 collinear starts. The list's distances and energies, per Cr, are from rougher runs with fewer k-points, on the structure relaxed from parallel spins. With the full k-points, and relaxed only where that promised a gain, the best other state lies 1.4 meV per Cr higher. The list leaves out further states, from +6.7 up.", "The electrons with a U may settle in several states, and this is the lowest that a search found in this cell. A run that starts from free atoms' orbitals, with high parallel spins, ends instead in another metallic state. That lies 3 meV per atom above the lowest state that a search of the orbitals finds, with both on a starting guess that a learned potential had relaxed and DFT hadn't.", "The ground state's Fermi level lies about 0.3 eV above a gap of about 2.3 eV, with 1 electron between them for every 12 atoms. It is a half-metal, with its gap in the minority spin.", "The crystal comes out as a metal with its U, which suits insulators: a U favours moments, and an order of charges or orbitals that would open a gap can be missed."]}}